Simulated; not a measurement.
{"formula": "Sr2MgPtO6", "space_group": "Fm-3m", "property": "magnetic moments under pressure", "method": {"name": "r²SCAN, from cells of slightly less and more volume with the shape and atoms relaxed, at 0 K", "program": "dft", "known_error": "In our tests of r²SCAN on three strongly magnetic metals, the net moment's fall with pressure was within 12% of the measured one in two of them, but three times too small in YFe₂, and in 29 crystals whose d ln m/d ln V was 1 or more, another meta-GGA found no magnetic order in half, and typically differed by a factor of two in the rest."}, "notes": ["The values leave out spin–orbit coupling.", "The remaining notes are on the crystal's structure and ground state.", "Without a U, r²SCAN can turn an insulating oxide or halide with moments into a metal.", "The magnetic orders were compared without spin–orbit coupling, which is strong on Pt, and can change which is lowest.", "r²SCAN can give a metal moments that are too large, or that the real one lacks, and can choose the wrong order."], "caution": "Some of these results are doubtful; see the notes after them.", "structure": {"cell": {"a": 7.891}, "sites": [["Sr", "8c", 0.25, 0.25, 0.25], ["Mg", "4a", 0, 0, 0], ["Pt", "4b", 0.5, 0.5, 0.5], ["O", "24e", 0.255, 0, 0]], "relaxed_in": "r²SCAN", "starting_structure": "a calculated one from the Open Quantum Materials Database"}, "values": {"log_moment_slope_with_log_volume": 0.59, "hydrostatic_bulk_modulus_GPa": 141}, "ground_state": {"method": "r²SCAN", "program": "dft", "energy_above_hull_meV_per_atom": 1, "magnetic_order": "antiferromagnetic"}, "notes_on_the_results": {"notes": ["With 2% less and more volume (steps of 0.02 in ln V), and the shape and atoms relaxed, in the same magnetic order, the pressure changes by +2.95 and −2.68 GPa, which is a bulk modulus of 141 GPa.", "The integral of the spin density's size, which is 0.16 μB per atom, changes by −1.20% when squeezed and by +1.17% when stretched, so d ln m/d ln V is 0.59.", "Its elastic constants didn't settle whether the structure is mechanically stable, and these results are for it with its symmetry kept.", "The remaining notes are on the crystal's structure and ground state.", "Spin–orbit coupling takes the ground state's density of states at the Fermi level from 0.32 to 0.41 per eV per atom.", "By the formula's charges, its Pt has four 5d electrons, and in an octahedron spin–orbit coupling usually leaves such an ion with no moment (J = 0). So the real crystal may well have no moments on Pt, and no order of them. In our tests K₂OsBr₆ and Ba₂YIrO₆ kept their moments even with the coupling, though both are really non-magnetic (Warzanowski et al., doi:10.1103/PhysRevB.108.125120, 2023; and Hammerath et al., arXiv:1707.06027, 2017).", "Spin–orbit coupling takes the ground state's largest spin moment from 0.49 to 0.33 μB."]}, "run_times": {"this_property": ["r²SCAN relaxation in a fixed cell, 5 runs (20 atoms, 392 k-points, spin-polarised): from 18 s to 67 s (both of those: 4 steps) on 16 vCPUs, summing to 2.7 min."]}}